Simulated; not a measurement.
{"formula": "Pb2ZrTiO6", "space_group": "I4mm", "property": "elastic stiffness", "method": {"name": "r²SCAN, from the stresses under small strains with the atoms relaxed, at 0 K", "program": "dft", "known_error": "In our tests of r²SCAN on semiconductors and insulators without moments, the bulk modulus was typically 6% from the measured one (167 crystals), and the shear modulus 4%, mostly too high (57)."}, "notes": ["The values leave out spin–orbit coupling.", "The remaining notes are on the crystal's structure and ground state.", "The gap in r²SCAN is typically 20 to 30% too narrow, by our tests."], "caution": "Some of these results are doubtful; see the notes after them.", "values": {"bulk_modulus_GPa": null, "shear_modulus_GPa": null, "young_modulus_GPa": null, "poisson_ratio": null, "elastically_stable": null, "elastic_constants_GPa": null, "density_g_per_cm3": 7.94}, "structure": {"cell": {"a": 5.679, "c": 8.428}, "sites": [["Pb", "4b", 0, 0.5, 0], ["Zr", "2a", 0, 0, 0.2235], ["Ti", "2a", 0, 0, 0.7208], ["O", "2a", 0, 0, 0.4527], ["O", "2a", 0, 0, 0.9351], ["O", "8c", 0.2427, 0.2427, 0.6829]], "relaxed_in": "r²SCAN", "starting_structure": "an ordered model of a disordered alloy, made by putting other elements into a structure from the Materials Project or the Crystallography Open Database and relaxing it with the learned potential PET-OMat"}, "ground_state": {"method": "r²SCAN", "program": "dft", "energy_above_hull_meV_per_atom": 31, "magnetic_order": "none"}, "notes_on_the_results": {"notes": ["A strain of about 1% moves atoms by up to 0.17 Å, too far for the stresses to be taken as linear in it, so there are no reliable elastic constants. The crystal is very soft along that motion, or unstable. Atoms of the site Pb move furthest, one of them roughly along a, under the strain ε₂ = +1%, ε₅ = −1.5% (x along a and y in the plane of a and b).", "A linear fit to the stresses all the same gives, in GPa, C₁₁ = 256, C₁₂ = 77.3, C₁₃ = 87.1, C₃₃ = 97.1, C₄₄ = 22.8, C₆₆ = 81.0 (atoms relaxed under strains of about 1%, x along a and y in the plane of a and b). Hill's mean of those gives a bulk modulus of 110 GPa and a shear modulus of 40.8 GPa. These numbers may be far off, and don't count as results.", "The remaining notes are on the crystal's structure and ground state.", "Another structure of this formula, one from the Materials Project in space group P4mm, lies 10 meV per atom below the crystal."]}, "run_times": {"this_property": ["r²SCAN relaxation in a fixed cell for the elastic constants, 2 runs (10 atoms, 5×5×5 k-mesh, 8 steps): 14 to 19 s each on 16 vCPUs (AMD EPYC).", "r²SCAN relaxation in a fixed cell for the elastic constants, 2 runs (10 atoms, 5×5×5 k-mesh, 6 steps): 26 to 27 s each on 4 vCPUs (AMD EPYC).", "Together these used 12 vCPU-minutes."]}}